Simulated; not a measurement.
{"series": "GaN with 8 Mg on cation sites and 8 X on cation sites, in a cell of 48 formula units, as a film at +2% strain", "what_changes": "the element X", "about": "These values are gathered from the members' own records, and the series may have further members that aren't given here. A pair of members is compared in the methods that have both. The methods disagree on it if two put it in opposite orders, each by more than any stated margin, and it's otherwise too close to tell if one is within that margin. Signs are counted likewise. A percentage is null where the mean size is within the margin. Agreement between methods doesn't show that they're right.", "quantities": [{"quantity": "the wurtzite phase's gap, in eV", "methods_and_checks": ["DFT, from structures that the learned potential PET-MAD proposed. Each semilocal functional has its own relaxations, and any other method is a single point on those of r²SCAN+rVV10. A film is a bulk cell, strained from its own composition's stress-free wurtzite phase. The gap counts a defect's level. The nearest checks against measurements follow. The HSE06 gap, against AlScN, AlBN, AlYN and ZnMgO films: 12% off on 13 values (mark 10%); the changes are 39% off; 7 of 8 go the right way. This missed our marks."], "members": [{"member": "Ti", "r²SCAN+rVV10": 1.92, "r²SCAN": 1.93, "PBEsol": 1.64, "LDA": 1.61, "HSE06": 2.82}, {"member": "Zr", "r²SCAN+rVV10": 2.02, "r²SCAN": 2.03, "PBEsol": 1.58, "LDA": 1.74, "HSE06": 2.8}, {"member": "Hf", "r²SCAN+rVV10": 1.98, "r²SCAN": 1.99, "PBEsol": 1.53, "LDA": 1.72, "HSE06": 2.78}, {"member": "Si", "r²SCAN+rVV10": 2.02, "r²SCAN": 2.01, "PBEsol": 1.53, "LDA": 1.74, "HSE06": 2.9}], "agreement": {"margin": 0.03, "all methods": {"on_each_member's_sign": {"agree": 4, "disagree": 0}, "on_each_pair's_order": {"agree": 0, "disagree": 4, "too_close_to_tell": 2}}, "r²SCAN against r²SCAN+rVV10": {"on_each_member's_sign": {"agree": 4, "disagree": 0}, "on_each_pair's_order": {"agree": 4, "disagree": 0, "too_close_to_tell": 2}, "mean_difference": 0.005, "mean_absolute_difference_as_percent_of_the_mean_size": 0.5, "mean_absolute_difference_in_changes_between_members_as_percent_of_their_mean_size": 17.6}, "PBEsol against r²SCAN+rVV10": {"on_each_member's_sign": {"agree": 4, "disagree": 0}, "on_each_pair's_order": {"agree": 1, "disagree": 3, "too_close_to_tell": 2}, "mean_difference": -0.415, "mean_absolute_difference_as_percent_of_the_mean_size": 20.9, "mean_absolute_difference_in_changes_between_members_as_percent_of_their_mean_size": 188.2}, "LDA against r²SCAN+rVV10": {"on_each_member's_sign": {"agree": 4, "disagree": 0}, "on_each_pair's_order": {"agree": 3, "disagree": 0, "too_close_to_tell": 3}, "mean_difference": -0.282, "mean_absolute_difference_as_percent_of_the_mean_size": 14.2, "mean_absolute_difference_in_changes_between_members_as_percent_of_their_mean_size": 44.1}, "HSE06 against r²SCAN+rVV10": {"on_each_member's_sign": {"agree": 4, "disagree": 0}, "on_each_pair's_order": {"agree": 2, "disagree": 1, "too_close_to_tell": 3}, "mean_difference": 0.84, "mean_absolute_difference_as_percent_of_the_mean_size": 42.3, "mean_absolute_difference_in_changes_between_members_as_percent_of_their_mean_size": 129.4}}}, {"quantity": "the barrier to uniform reversal by the layered hexagonal structure, in meV per formula unit", "methods_and_checks": ["DFT, from structures that the learned potential PET-MAD proposed. Each semilocal functional has its own relaxations, and any other method is a single point on those of r²SCAN+rVV10. A film is a bulk cell, strained from its own composition's stress-free wurtzite phase. A barrier is its top over the starting state, so it leaves out the larger climb from any lower structure on the way. Barriers have no measured values. The nearest checks against measurements follow, for r²SCAN+rVV10. The steepest slope of a uniform reversal's energy against its polarisation, in stress-free cells, against alloy films' coercive fields: 4.0 times as large on 9 values (mark 50%). This missed our marks. In clamped AlScN it's 6 times. Films switch by nuclei and moving walls. That slope's relative changes, against those of coercive fields: the changes are 39% off; 12 of 14 go the right way. This met our marks."], "members": [{"member": "Ti", "r²SCAN+rVV10": 266.7, "r²SCAN": 274.0, "PBEsol": 250.0, "LDA": 254.7, "HSE06": 279.7}, {"member": "Zr", "r²SCAN+rVV10": 239.9, "r²SCAN": 246.2, "PBEsol": 223.2, "LDA": 229.7, "HSE06": 246.5}, {"member": "Hf", "r²SCAN+rVV10": 245.1, "r²SCAN": 251.9, "PBEsol": 230.3, "LDA": 237.2, "HSE06": 257.4}, {"member": "Si", "r²SCAN+rVV10": 431.5, "r²SCAN": 434.2, "PBEsol": 405.1, "LDA": 417.8, "HSE06": 439.6}], "agreement": {"margin": 2.0, "all methods": {"on_each_member's_sign": {"agree": 4, "disagree": 0}, "on_each_pair's_order": {"agree": 6, "disagree": 0}}, "r²SCAN against r²SCAN+rVV10": {"on_each_member's_sign": {"agree": 4, "disagree": 0}, "on_each_pair's_order": {"agree": 6, "disagree": 0}, "mean_difference": 5.77, "mean_absolute_difference_as_percent_of_the_mean_size": 2.0, "mean_absolute_difference_in_changes_between_members_as_percent_of_their_mean_size": 2.4}, "PBEsol against r²SCAN+rVV10": {"on_each_member's_sign": {"agree": 4, "disagree": 0}, "on_each_pair's_order": {"agree": 6, "disagree": 0}, "mean_difference": -18.6, "mean_absolute_difference_as_percent_of_the_mean_size": 6.3, "mean_absolute_difference_in_changes_between_members_as_percent_of_their_mean_size": 5.8}, "LDA against r²SCAN+rVV10": {"on_each_member's_sign": {"agree": 4, "disagree": 0}, "on_each_pair's_order": {"agree": 6, "disagree": 0}, "mean_difference": -11.0, "mean_absolute_difference_as_percent_of_the_mean_size": 3.7, "mean_absolute_difference_in_changes_between_members_as_percent_of_their_mean_size": 3.2}, "HSE06 against r²SCAN+rVV10": {"on_each_member's_sign": {"agree": 4, "disagree": 0}, "on_each_pair's_order": {"agree": 6, "disagree": 0}, "mean_difference": 10.0, "mean_absolute_difference_as_percent_of_the_mean_size": 3.4, "mean_absolute_difference_in_changes_between_members_as_percent_of_their_mean_size": 3.9}}}, {"quantity": "the barrier on the lowest free path found, in meV per formula unit", "methods_and_checks": ["DFT, from structures that the learned potential PET-MAD proposed. Each semilocal functional has its own relaxations, and any other method is a single point on those of r²SCAN+rVV10. A film is a bulk cell, strained from its own composition's stress-free wurtzite phase. A barrier is its top over the starting state, so it leaves out the larger climb from any lower structure on the way. On a free path the rows of atoms needn't reverse in step, so its barrier depends on the cell's size. The main method is r²SCAN+rVV10. The other methods have only the saddle that is highest in the main one. Barriers have no measured values. The nearest checks against measurements follow, for r²SCAN+rVV10. The steepest slope of a uniform reversal's energy against its polarisation, in stress-free cells, against alloy films' coercive fields: 4.0 times as large on 9 values (mark 50%). This missed our marks. In clamped AlScN it's 6 times. Films switch by nuclei and moving walls. That slope's relative changes, against those of coercive fields: the changes are 39% off; 12 of 14 go the right way. This met our marks."], "members": [{"member": "Ti", "r²SCAN+rVV10": 76.5, "r²SCAN": 72.6, "PBEsol": 71.1, "LDA": 75.7, "HSE06": 70.6}, {"member": "Zr", "r²SCAN+rVV10": 77.6, "r²SCAN": 74.8, "PBEsol": 72.4, "LDA": 76.0, "HSE06": 73.4}, {"member": "Hf", "r²SCAN+rVV10": 80.6, "r²SCAN": 77.7, "PBEsol": 76.1, "LDA": 79.7, "HSE06": 76.4}, {"member": "Si", "r²SCAN+rVV10": 94.7, "r²SCAN": 90.4, "PBEsol": 87.8, "LDA": 93.0, "HSE06": 88.8}], "agreement": {"margin": 2.0, "all methods": {"on_each_member's_sign": {"agree": 4, "disagree": 0}, "on_each_pair's_order": {"agree": 5, "disagree": 0, "too_close_to_tell": 1}}, "r²SCAN against r²SCAN+rVV10": {"on_each_member's_sign": {"agree": 4, "disagree": 0}, "on_each_pair's_order": {"agree": 5, "disagree": 0, "too_close_to_tell": 1}, "mean_difference": -3.47, "mean_absolute_difference_as_percent_of_the_mean_size": 4.2, "mean_absolute_difference_in_changes_between_members_as_percent_of_their_mean_size": 9.5}, "PBEsol against r²SCAN+rVV10": {"on_each_member's_sign": {"agree": 4, "disagree": 0}, "on_each_pair's_order": {"agree": 5, "disagree": 0, "too_close_to_tell": 1}, "mean_difference": -5.5, "mean_absolute_difference_as_percent_of_the_mean_size": 6.7, "mean_absolute_difference_in_changes_between_members_as_percent_of_their_mean_size": 12.8}, "LDA against r²SCAN+rVV10": {"on_each_member's_sign": {"agree": 4, "disagree": 0}, "on_each_pair's_order": {"agree": 5, "disagree": 0, "too_close_to_tell": 1}, "mean_difference": -1.25, "mean_absolute_difference_as_percent_of_the_mean_size": 1.5, "mean_absolute_difference_in_changes_between_members_as_percent_of_their_mean_size": 5.9}, "HSE06 against r²SCAN+rVV10": {"on_each_member's_sign": {"agree": 4, "disagree": 0}, "on_each_pair's_order": {"agree": 5, "disagree": 0, "too_close_to_tell": 1}, "mean_difference": -5.05, "mean_absolute_difference_as_percent_of_the_mean_size": 6.1, "mean_absolute_difference_in_changes_between_members_as_percent_of_their_mean_size": 11.8}}}, {"quantity": "the polarisation that reverses by the layered hexagonal structure, in μC/cm²", "methods_and_checks": ["DFT, from structures that the learned potential PET-MAD proposed. Each semilocal functional has its own relaxations, and any other method is a single point on those of r²SCAN+rVV10. A film is a bulk cell, strained from its own composition's stress-free wurtzite phase. The nearest checks against measurements follow, for r²SCAN+rVV10. The polarisation, against the remanent one of AlScN, AlBN, AlYN, AlGdN, GaScN and ZnMgO films: 7% off on 15 values (mark 10%); the changes are 37% off; 6 of 6 go the right way. This met our marks."], "members": [{"member": "Ti", "r²SCAN+rVV10": 118.8, "r²SCAN": 118.8, "PBEsol": 118.6, "LDA": 120.5}, {"member": "Zr", "r²SCAN+rVV10": 108.5, "r²SCAN": 108.9, "PBEsol": 108.5, "LDA": 109.6}, {"member": "Hf", "r²SCAN+rVV10": 110.5, "r²SCAN": 110.9, "PBEsol": 110.5, "LDA": 112.1}, {"member": "Si", "r²SCAN+rVV10": 126.7, "r²SCAN": 126.4, "PBEsol": 126.2, "LDA": 128.6}], "agreement": {"margin": 0.3, "all methods": {"on_each_member's_sign": {"agree": 4, "disagree": 0}, "on_each_pair's_order": {"agree": 6, "disagree": 0}}, "r²SCAN against r²SCAN+rVV10": {"on_each_member's_sign": {"agree": 4, "disagree": 0}, "on_each_pair's_order": {"agree": 6, "disagree": 0}, "mean_difference": 0.125, "mean_absolute_difference_as_percent_of_the_mean_size": 0.2, "mean_absolute_difference_in_changes_between_members_as_percent_of_their_mean_size": 4.0}, "PBEsol against r²SCAN+rVV10": {"on_each_member's_sign": {"agree": 4, "disagree": 0}, "on_each_pair's_order": {"agree": 6, "disagree": 0}, "mean_difference": -0.175, "mean_absolute_difference_as_percent_of_the_mean_size": 0.2, "mean_absolute_difference_in_changes_between_members_as_percent_of_their_mean_size": 2.7}, "LDA against r²SCAN+rVV10": {"on_each_member's_sign": {"agree": 4, "disagree": 0}, "on_each_pair's_order": {"agree": 6, "disagree": 0}, "mean_difference": 1.57, "mean_absolute_difference_as_percent_of_the_mean_size": 1.4, "mean_absolute_difference_in_changes_between_members_as_percent_of_their_mean_size": 4.0}}}]}